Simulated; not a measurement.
{"subject": "A step of wet etching: the Si–O bond of Si(CH₃)₂(OH)–OH, attacked in water by HF, with 3 further water molecules", "context": "The cluster is a free molecule that stands for one site of a low-k organosilicate, with no lattice to hold it. The etchant is met in dilute HF. Clusters and etchants are crossed systematically, so this needn't be a workable etch, and one step's rate isn't a film's etch rate.", "cluster_smiles": "C[Si:1](C)(O)[OH:2]", "etchant_smiles": "[FH:3]", "numbered_atoms": "1 is the centre, 2 leaves it, and 3 or an atom like it attacks. Protons on N, O, S and halogens are free to move, so the names are of the starting forms.", "total_charge": 0, "method": {"search": "A learned potential (OrbMol-v2), with a correction for the solvent that we fitted to DFT, searched at random for the complexes, intermediates and saddles, with protons passing directly or by way of the other molecules. It kept only paths on which the named etchant breaks the named bond, though a water may bind the centre too, and which leave the cluster's other bonds whole. So an attack by another of the molecules, on another bond or on a capping group may be faster. Most of that search ran on a quicker network that we taught to copy the potential, which then refined the lowest. All structures are closed shells, so no path by way of radicals, or of the solid's own electrons and holes, was searched.", "structures_and_vibrations": "B3LYP-D4 in PySCF, in a C-PCM continuum of water with SMD's radii (but at least 2 Å for metals), then converged the lowest candidates, followed each saddle downhill to both its ends by relaxations in short steps, and gave the vibrations, by differences of its forces. Its basis is def2-SVP on H to F, and def2-TZVP on heavier atoms without the main groups' f functions, with diffuse functions on N, chalcogens and halogens. Every structure, vibration and energy here is from DFT or beyond. ", "energies": "Final energies are single points by PySCF, in the def2-TZVPD basis with density fitting, in SMD's continuum of water at 25 °C, with SMD18's radii for Br and I and at least 2 Å for each metal. Elements past Kr have def2's scalar-relativistic core potentials, and there is no other relativity, no spin–orbit coupling and no counterpoise correction. The second continuum is C-PCM, with 1.2 times the van der Waals radii (1.32 Å for H, and at least 2.4 Å for metals) and no surface tensions. The values in a vacuum are on the same structures. There most ions with two or more negative charges don't bind their last electrons, which only the basis holds in. CCSD(T) is a composite estimate of its basis limit in a vacuum, with ωB97M-V's solvation energy added: Hartree–Fock in quadruple zeta, MP2's correlation extrapolated from triple and quadruple zeta (both by PySCF), and Psi4's DLPNO-CCSD(T) less its local MP2 in triple zeta, with its normal cut-offs, but for a tight one on pairs and looser ones on triples. The bases are jun-cc-pV(n+d)Z for H, B to F and Al to Cl, cc-pwCVnZ for the d block, and aug-cc-pwCVnZ less its highest diffuse shell for the heavier p block, with core potentials from Cu on. The d block's outer cores and the heavier p block's d shells are correlated, and other cores are frozen. On 14 small reactions of ours, the local approximation was 0.014 eV (0.6% of their mean size) from canonical CCSD(T) on average, and at most 0.04 eV (3%), and bound every complex a little too weakly.", "charges_and_bond_orders": "Charges, Wiberg's bond orders (both in intrinsic atomic orbitals) and frontier levels are ωB97M-V's in SMD. Atoms are numbered by their lines in that point's own structure, and angles are in degrees.", "free_energies": "A free energy adds to each method's energy the zero-point and thermal terms of a rigid rotor and harmonic oscillator, with Grimme's free-rotor entropy for soft modes, at 1 mol/L. Each state is the lowest arrangement that was found for it, with no symmetry number or entropy of conformers, so values are for one bond. Changes of conformer and of hydrogen bonds, the moves of protons away from an intermediate's centre or within the reactants' and products' complexes, and a metal's uptake of water are all taken to be fast.", "barriers_and_rates": "The barrier is the largest rise in free energy along the path, from the separate reactants, their complex, or any intermediate that is reached before that rise's top. B3LYP-D4, with estimated thermal terms, judges which minima off the path are so reached. But where such a minimum seemed deep enough to raise the barrier, and its way in lay within about 30 kJ/mol of that top, ωB97M-V at 25 °C settles it for all methods. Every method's barrier is along the path that is lowest by ωB97M-V, which needn't be its own lowest. Rates are Eyring's, with no tunnelling or recrossing. The continuum is that of pure water at 25 °C at every temperature, which is a rough stand-in for a hot or concentrated bath, and its own entropy is counted in the energy. Bringing molecules together costs a gas's entropy here, so a barrier from the separate reactants probably grows too fast with temperature, by roughly 15 kJ/mol in 100 K, and these rates give no reliable activation energy."}, "known_errors": "These calculations missed their check against measurements, in every method. On 31 measured rates of molecules in water, ωB97M-V's barriers are 13 kJ/mol (17%) off on average, which is over a hundredfold in rate. It orders 49 of 53 clearly different pairs of molecules' rates rightly, but its differences are about as far off as the measured ones are large. Against 19 etch rates of Si, Ge and their compounds, each taken as one site's barrier, it's 27 kJ/mol (30%) off, and orders only 16 of 21 clear pairs rightly, so it doesn't predict selectivities. Its 22 activation energies are 30 kJ/mol (51%) too low on average. No molecule tested an oxidation, fluoride's attack on Si, or any bond of Si or Ge but Si–O, and nothing tested HfO₂, ZrO₂, a low-k film or any III–V compound but AlN. For Si–O bonds, ωB97M-V's barriers are 13 kJ/mol (19%) too high on average for four methylsiloxanes with H₃O⁺ and OH⁻, but 30 (30%) too low against six etch rates of silica. In our own tests, three new searches in place of the one, with an earlier and less thorough way of following them up, moved 102 barriers by 4 kJ/mol (6%) on average, 13 of them by over 10, and by at most 26. Converging and vibrating the structures again in a triple-zeta basis on every atom moved 21 smaller cases' barriers by 1.2 kJ/mol (1.4%) on average, and by at most 4. The forces leave out the grid's response. Adding it, on a finer grid, moved 34 structures' free energies by 0.3 kJ/mol on average (0.4% of a typical barrier), and by at most 3.", "separate_reactants": {"about": "The zero of every level is the cluster alone at 1 mol/L, and the etchant together with its waters at 1 mol/L, each in the continuum.", "cluster": {"centre": "Si2", "centre's_charge": 1.74, "centre's_neighbours": [{"atoms": "Si2–O5", "group": "OH, which leaves", "length_ang": 1.668, "bond_order": 0.74, "charge": -0.92, "hydrogen_bonds_accepted": 0}, {"atoms": "Si2–C1", "group": "CH₃", "length_ang": 1.849, "bond_order": 0.83, "charge": -0.93, "angle_from_the_leaving_atom": 106}, {"atoms": "Si2–C3", "group": "CH₃", "length_ang": 1.857, "bond_order": 0.8, "charge": -0.94, "angle_from_the_leaving_atom": 110}, {"atoms": "Si2–O4", "group": "OH", "length_ang": 1.668, "bond_order": 0.74, "charge": -0.92, "hydrogen_bonds_accepted": 0, "angle_from_the_leaving_atom": 110}], "highest_filled_eV": -10.526, "lowest_empty_eV": 0.818}, "etchant_with_its_waters": {"molecules": "HF + 3 H₂O", "highest_filled_eV": -11.694}}, "mechanism": "associative: the centre takes a new group, and the bond breaks afterwards", "lowest_path_found": [{"point": "the reactants' complex", "molecules": "SiC₂H₈O₂ + HF + 3 H₂O", "free_energy_at_25_C_kJ_per_mol": {"ωB97M-V": 21.5, "PBE0-D3(BJ)": 15.5, "r²SCAN-D4": 14.3, "LC-ωPBE-D3(BJ)": 21.1, "CCSD(T)": 24.1, "ωB97M-V in C-PCM": 17.8}, "energy_without_thermal_terms_by_ωB97M-V_kJ_per_mol": -31.5, "centre": "Si2", "centre's_charge": 1.74, "centre's_neighbours": [{"atoms": "Si2–O5", "group": "OH, which leaves", "length_ang": 1.682, "bond_order": 0.69, "charge": -0.88, "hydrogen_bonds_accepted": 1}, {"atoms": "Si2–C1", "group": "CH₃", "length_ang": 1.851, "bond_order": 0.82, "charge": -0.93, "angle_from_the_leaving_atom": 110}, {"atoms": "Si2–C3", "group": "CH₃", "length_ang": 1.854, "bond_order": 0.81, "charge": -0.93, "angle_from_the_leaving_atom": 109}, {"atoms": "Si2–O4", "group": "OH", "length_ang": 1.655, "bond_order": 0.76, "charge": -0.9, "hydrogen_bonds_accepted": 1, "angle_from_the_leaving_atom": 104}]}, {"point": "saddle 1", "what": "Between the two ends of its descents, Si2–F6 forms, H19 moves from O7 to O8, H20 moves from F6 to O7 and H21 moves from O8 to O9.", "unstable_mode_per_cm": "542i", "that_mode_mostly_changes": ["O8–H21", "O9–H21"], "free_energy_at_25_C_kJ_per_mol": {"ωB97M-V": 86.9, "PBE0-D3(BJ)": 86.7, "r²SCAN-D4": 77.3, "LC-ωPBE-D3(BJ)": 88.8, "CCSD(T)": 98.7, "ωB97M-V in C-PCM": 96.5}, "energy_without_thermal_terms_by_ωB97M-V_kJ_per_mol": 33.7, "centre": "Si2", "centre's_charge": 1.7, "centre's_neighbours": [{"atoms": "Si2–O5", "group": "OH, which leaves", "length_ang": 1.748, "bond_order": 0.6, "charge": -0.97, "hydrogen_bonds_accepted": 0}, {"atoms": "Si2–C1", "group": "CH₃", "length_ang": 1.878, "bond_order": 0.79, "charge": -0.91, "angle_from_the_leaving_atom": 100}, {"atoms": "Si2–C3", "group": "CH₃", "length_ang": 1.878, "bond_order": 0.79, "charge": -0.91, "angle_from_the_leaving_atom": 94}, {"atoms": "Si2–O4", "group": "OH", "length_ang": 1.727, "bond_order": 0.64, "charge": -0.85, "hydrogen_bonds_accepted": 1, "angle_from_the_leaving_atom": 92}, {"atoms": "Si2–F6", "group": "F", "length_ang": 1.989, "bond_order": 0.3, "charge": -0.67, "hydrogen_bonds_accepted": 1, "angle_from_the_leaving_atom": 172}], "other_changing_bonds": [{"atoms": "O7–H19", "length_ang": 1.562, "bond_order": 0.18}, {"atoms": "O8–H19", "length_ang": 1.023, "bond_order": 0.66}, {"atoms": "O8–H21", "length_ang": 1.215, "bond_order": 0.41}, {"atoms": "O9–H21", "length_ang": 1.201, "bond_order": 0.43}]}, {"point": "intermediate 1", "what": "an adduct", "molecules": "SiC₂H₈O₂F⁻ + H₃O⁺ + 2 H₂O", "free_energy_at_25_C_kJ_per_mol": {"ωB97M-V": 85.8, "PBE0-D3(BJ)": 85.6, "r²SCAN-D4": 75.9, "LC-ωPBE-D3(BJ)": 89.1, "CCSD(T)": 92.7, "ωB97M-V in C-PCM": 87.9}, "energy_without_thermal_terms_by_ωB97M-V_kJ_per_mol": 18.4, "centre": "Si2", "centre's_charge": 1.72, "centre's_neighbours": [{"atoms": "Si2–O5", "group": "OH, which leaves", "length_ang": 1.734, "bond_order": 0.63, "charge": -0.82, "hydrogen_bonds_accepted": 1}, {"atoms": "Si2–C1", "group": "CH₃", "length_ang": 1.881, "bond_order": 0.78, "charge": -0.91, "angle_from_the_leaving_atom": 120}, {"atoms": "Si2–C3", "group": "CH₃", "length_ang": 1.881, "bond_order": 0.79, "charge": -0.91, "angle_from_the_leaving_atom": 120}, {"atoms": "Si2–O4", "group": "OH", "length_ang": 1.847, "bond_order": 0.47, "charge": -0.86, "hydrogen_bonds_accepted": 2, "angle_from_the_leaving_atom": 84}, {"atoms": "Si2–F6", "group": "F", "length_ang": 1.787, "bond_order": 0.44, "charge": -0.69, "hydrogen_bonds_accepted": 0, "angle_from_the_leaving_atom": 85}]}, {"point": "saddle 2", "what": "Between the two ends of its descents, Si2–O5 breaks, H22 moves from O8 to O9 and H24 moves from O9 to O5.", "unstable_mode_per_cm": "738i", "that_mode_mostly_changes": ["O9–H22", "O8–H22"], "free_energy_at_25_C_kJ_per_mol": {"ωB97M-V": 79.2, "PBE0-D3(BJ)": 76.4, "r²SCAN-D4": 67.9, "LC-ωPBE-D3(BJ)": 79.7, "CCSD(T)": 87.7, "ωB97M-V in C-PCM": 83.2}, "energy_without_thermal_terms_by_ωB97M-V_kJ_per_mol": 26.5, "note": "By ωB97M-V, with the thermal terms, it lies under a neighbouring minimum, and so is no barrier from that side.", "centre": "Si2", "centre's_charge": 1.71, "centre's_neighbours": [{"atoms": "Si2–O5", "group": "OH, which leaves", "length_ang": 1.851, "bond_order": 0.47, "charge": -0.87, "hydrogen_bonds_accepted": 1}, {"atoms": "Si2–C1", "group": "CH₃", "length_ang": 1.883, "bond_order": 0.79, "charge": -0.91, "angle_from_the_leaving_atom": 92}, {"atoms": "Si2–C3", "group": "CH₃", "length_ang": 1.883, "bond_order": 0.78, "charge": -0.91, "angle_from_the_leaving_atom": 91}, {"atoms": "Si2–O4", "group": "OH", "length_ang": 1.729, "bond_order": 0.65, "charge": -0.87, "hydrogen_bonds_accepted": 1, "angle_from_the_leaving_atom": 88}, {"atoms": "Si2–F6", "group": "F", "length_ang": 1.793, "bond_order": 0.43, "charge": -0.69, "hydrogen_bonds_accepted": 0, "angle_from_the_leaving_atom": 174}], "other_changing_bonds": [{"atoms": "O5–H24", "length_ang": 1.43, "bond_order": 0.26}, {"atoms": "O8–H22", "length_ang": 1.202, "bond_order": 0.43}, {"atoms": "O9–H22", "length_ang": 1.218, "bond_order": 0.41}, {"atoms": "O9–H24", "length_ang": 1.067, "bond_order": 0.59}]}, {"point": "the products' complex", "molecules": "SiC₂H₇OF + 4 H₂O", "free_energy_at_25_C_kJ_per_mol": {"ωB97M-V": -4.9, "PBE0-D3(BJ)": -5.4, "r²SCAN-D4": -7.0, "LC-ωPBE-D3(BJ)": -0.4, "CCSD(T)": -5.5, "ωB97M-V in C-PCM": -6.6}, "energy_without_thermal_terms_by_ωB97M-V_kJ_per_mol": -57.3, "centre": "Si2", "centre's_charge": 1.78, "centre's_neighbours": [{"atoms": "Si2–O5", "group": "OH₂, which leaves", "length_ang": 4.802, "bond_order": 0, "charge": -0.79, "hydrogen_bonds_accepted": 1}, {"atoms": "Si2–C1", "group": "CH₃", "length_ang": 1.847, "bond_order": 0.83, "charge": -0.94}, {"atoms": "Si2–C3", "group": "CH₃", "length_ang": 1.843, "bond_order": 0.83, "charge": -0.93}, {"atoms": "Si2–O4", "group": "OH", "length_ang": 1.645, "bond_order": 0.78, "charge": -0.9, "hydrogen_bonds_accepted": 1}, {"atoms": "Si2–F6", "group": "F", "length_ang": 1.651, "bond_order": 0.59, "charge": -0.59, "hydrogen_bonds_accepted": 1}], "imaginary_modes_counted_as_real_per_cm": ["12i"]}], "barrier": {"at_25_C_kJ_per_mol": {"ωB97M-V": 86.9, "PBE0-D3(BJ)": 86.7, "r²SCAN-D4": 77.3, "LC-ωPBE-D3(BJ)": 89.1, "CCSD(T)": 98.7, "ωB97M-V in C-PCM": 96.5}, "range_over_the_methods_kJ_per_mol": 21.4, "that_range_as_percent_of_ωB97M-V's_barrier": 25, "by_ωB97M-V_it_runs": "from the separate reactants to saddle 1", "its_parts_by_ωB97M-V_kJ_per_mol": {"energy_in_a_vacuum": 65.1, "the_continuum": -31.4, "zero_point_energy": 2.6, "thermal_enthalpy": -1.8, "minus_T_times_entropy": 52.5}, "the_same_rise_by_the_structures'_B3LYP-D4_kJ_per_mol": 91.9}, "rates": [{"celsius": 25, "barrier_by_ωB97M-V_kJ_per_mol": 86.9, "log10_of_the_rate_per_second_with_1_mol_per_L_of_etchant": {"ωB97M-V": -2.4, "PBE0-D3(BJ)": -2.4, "r²SCAN-D4": -0.7, "LC-ωPBE-D3(BJ)": -2.8, "CCSD(T)": -4.5, "ωB97M-V in C-PCM": -4.1}, "log10_of_the_dilute_rate_constant_from_the_separate_reactants_by_ωB97M-V_L_per_mol_s": -2.4}, {"celsius": 80, "barrier_by_ωB97M-V_kJ_per_mol": 97.5, "log10_of_the_rate_per_second_with_1_mol_per_L_of_etchant": {"ωB97M-V": -1.6, "PBE0-D3(BJ)": -1.5, "r²SCAN-D4": -0.1, "LC-ωPBE-D3(BJ)": -1.9, "CCSD(T)": -3.3, "ωB97M-V in C-PCM": -3.0}}], "another_path": {"mechanism": "direct: no adduct of the new group was found to lie on the path", "points": ["the reactants' complex", {"point": "saddle 3", "what": "Between the two ends of its descents, Si2–F6 forms, Si2–O5 breaks, H16 moves from F6 to O4, H19 moves from O4 to O7, H20 moves from O7 to O9 and H23 moves from O9 to O5.", "unstable_mode_per_cm": "172i", "that_mode_mostly_changes": ["Si2–F6", "F6–H16"], "free_energy_at_25_C_kJ_per_mol": {"ωB97M-V": 97.7, "PBE0-D3(BJ)": 97.3, "r²SCAN-D4": 90.7, "LC-ωPBE-D3(BJ)": 98.3, "CCSD(T)": 108.7, "ωB97M-V in C-PCM": 109.9}, "energy_without_thermal_terms_by_ωB97M-V_kJ_per_mol": 44.5, "centre": "Si2", "centre's_charge": 1.71, "centre's_neighbours": [{"atoms": "Si2–O5", "group": "OH, which leaves", "length_ang": 1.748, "bond_order": 0.59, "charge": -0.83, "hydrogen_bonds_accepted": 1}, {"atoms": "Si2–C1", "group": "CH₃", "length_ang": 1.857, "bond_order": 0.82, "charge": -0.92, "angle_from_the_leaving_atom": 98}, {"atoms": "Si2–C3", "group": "CH₃", "length_ang": 1.861, "bond_order": 0.83, "charge": -0.91, "angle_from_the_leaving_atom": 102}, {"atoms": "Si2–O4", "group": "OH", "length_ang": 1.684, "bond_order": 0.7, "charge": -0.88, "hydrogen_bonds_accepted": 1, "angle_from_the_leaving_atom": 97}, {"atoms": "Si2–F6", "group": "F", "length_ang": 2.356, "bond_order": 0.16, "charge": -0.73, "hydrogen_bonds_accepted": 1, "angle_from_the_leaving_atom": 171}], "other_changing_bonds": [{"atoms": "O5–H23", "length_ang": 1.4, "bond_order": 0.26}, {"atoms": "F6–H16", "length_ang": 1.851, "bond_order": 0.05}, {"atoms": "O7–H20", "length_ang": 1.482, "bond_order": 0.22}, {"atoms": "O9–H20", "length_ang": 1.047, "bond_order": 0.61}, {"atoms": "O9–H23", "length_ang": 1.077, "bond_order": 0.57}]}, "the products' complex"], "barrier_at_25_C_kJ_per_mol": {"ωB97M-V": 97.7, "PBE0-D3(BJ)": 97.3, "r²SCAN-D4": 90.7, "LC-ωPBE-D3(BJ)": 98.3, "CCSD(T)": 108.7, "ωB97M-V in C-PCM": 109.9}}, "net_reaction": {"about": "That bond's reaction with the neutral reagent, between separate molecules in the continuum with no explicit water, each at 1 mol/L but for water, which is pure. Against eight measured equilibria, ωB97M-V's net reactions are 28 kJ/mol (109%) too favourable for the four in which HF replaces a borate's OH, and 6 (47%) off on average for the rest. Against the NBS tables (Wagman et al., J. Phys. Chem. Ref. Data 11, Suppl. 2, 1982), ωB97M-V in SMD hydrates a lone HF 14 kJ/mol (43%) too weakly, and a water 4 kJ/mol (16%) too strongly, which by itself makes the side with HF too high.", "smiles": "C[Si](C)(O)O + F >> C[Si](C)(O)F + O", "free_energy_at_25_C_kJ_per_mol": {"ωB97M-V": -42.7, "PBE0-D3(BJ)": -41.2, "r²SCAN-D4": -44.8, "LC-ωPBE-D3(BJ)": -41.8, "CCSD(T)": -42.2, "ωB97M-V in C-PCM": -40.1}, "energy_without_thermal_terms_by_ωB97M-V_kJ_per_mol": -51.4}, "other_saddles_or_held_points": {"about": "These are the structures' own B3LYP-D4 energies, with no thermal terms, above the reactants' complex. None is on the paths above.", "list": [{"between": ["intermediate 1", "an adduct"], "is_a_saddle": true, "energy_kJ_per_mol": 67.1, "changing_bonds_ang": ["O–H 1.19", "O–H 1.22"]}, {"between": ["intermediate 1", "an adduct"], "is_a_saddle": true, "energy_kJ_per_mol": 75.4, "changing_bonds_ang": ["O–H 1.17", "O–H 1.25"]}, {"between": ["the products' complex", "an adduct"], "is_a_saddle": true, "energy_kJ_per_mol": 77.6, "changing_bonds_ang": ["O–H 1.52", "O–H 1.03", "O–H 1.19", "O–H 1.52", "O–H 1.03", "O–H 1.23"]}, {"between": ["the reactants' complex", "an adduct"], "is_a_saddle": true, "energy_kJ_per_mol": 85.2, "changing_bonds_ang": ["Si–F 1.92", "O–H 1.56", "F–H 1.48", "O–H 1.02", "O–H 1.21", "O–H 1.02", "O–H 1.22"]}]}, "starts_in_the_search": 8645, "series": ["Si–OH, with OH or CH₃ on the centre, in which what changes is the number of CH₃ groups on the centre", "Si(CH₃)₂(OH)–OH with each etchant"], "structures_ang": {"the separate cluster": ["C 1.542 0.029 0.908", "Si 0.007 0.351 -0.070", "C -1.054 -1.139 -0.388", "O 0.514 1.004 -1.518", "O -0.861 1.484 0.795", "H 1.293 -0.378 1.901", "H 2.119 0.958 1.053", "H 2.187 -0.698 0.390", "H -1.390 -1.589 0.561", "H -0.496 -1.903 -0.954", "H -1.950 -0.868 -0.972", "H -0.137 1.092 -2.231", "H -1.775 1.659 0.525"], "the reactants' complex": ["C 0.142 -1.905 -1.993", "Si -0.502 -0.444 -1.055", "C -1.794 0.522 -1.969", "O 0.797 0.500 -0.654", "O -1.126 -0.935 0.427", "F 0.047 1.739 3.190", "O 2.616 -0.526 1.146", "O 0.307 2.778 0.683", "O 0.367 -0.558 2.654", "H 0.926 -2.426 -1.419", "H 0.568 -1.592 -2.960", "H -0.671 -2.622 -2.194", "H -2.687 -0.100 -2.151", "H -1.410 0.860 -2.945", "H -2.105 1.408 -1.393", "H 0.611 1.365 -0.194", "H -1.927 -1.479 0.443", "H -0.255 -0.751 1.905", "H 2.065 -0.197 0.395", "H 2.943 -1.394 0.862", "H 0.167 2.486 1.611", "H -0.533 3.181 0.415", "H 0.189 0.712 2.968", "H 1.264 -0.621 2.226"], "saddle 1": ["C -0.878 2.963 0.264", "Si -0.561 1.196 -0.287", "C -1.800 -0.179 0.029", "O 1.084 0.804 -0.635", "O -0.939 1.324 -1.989", "F 0.053 0.876 1.578", "O 0.654 -1.550 2.209", "O 0.938 -2.974 0.071", "O 1.464 -1.476 -1.750", "H -1.230 3.605 -0.558", "H -1.640 2.981 1.062", "H 0.037 3.410 0.687", "H -2.586 -0.206 -0.741", "H -1.285 -1.154 0.013", "H -2.274 -0.079 1.017", "H 1.604 0.748 0.183", "H -0.403 1.978 -2.461", "H 1.470 -1.516 2.731", "H 0.825 -2.413 0.918", "H 0.433 -0.599 1.986", "H 1.209 -2.237 -0.857", "H 0.080 -3.397 -0.101", "H 2.397 -1.571 -2.004", "H 1.347 -0.534 -1.364"], "intermediate 1": ["C -2.248 0.309 1.053", "Si -0.373 0.451 1.110", "C 0.458 2.126 1.314", "O -0.231 0.499 -0.731", "O 0.601 -0.978 0.980", "F -0.334 0.138 2.869", "O -0.875 -1.685 -2.114", "O 1.440 -2.120 -1.061", "O 2.135 0.218 -1.914", "H -2.724 0.524 2.022", "H -2.680 0.979 0.292", "H -2.523 -0.720 0.764", "H 0.109 2.844 0.554", "H 1.546 2.008 1.165", "H 0.302 2.564 2.311", "H -0.693 1.269 -1.091", "H 0.780 -1.381 1.842", "H 1.121 -1.698 -0.140", "H -1.614 -2.161 -1.706", "H -0.786 -0.828 -1.601", "H 0.556 -2.164 -1.566", "H 1.906 -1.319 -1.484", "H 2.846 0.647 -1.413", "H 1.282 0.477 -1.454"], "saddle 2": ["C -1.896 2.549 -0.241", "Si -0.712 1.163 0.232", "C -1.250 -0.356 1.205", "O 0.942 1.304 -0.249", "O -1.024 0.280 -1.365", "F -0.239 1.979 1.757", "O 2.463 -2.088 1.696", "O 2.147 -0.988 -0.725", "O 0.146 -1.889 -1.724", "H -2.915 2.141 -0.352", "H -1.931 3.368 0.492", "H -1.620 2.973 -1.221", "H -0.361 -0.847 1.637", "H -1.892 -0.065 2.052", "H -1.787 -1.102 0.601", "H 1.450 1.808 0.405", "H -0.839 0.831 -2.140", "H 2.578 -3.052 1.671", "H 2.286 -1.420 0.165", "H 1.634 -1.953 2.183", "H 1.774 -0.070 -0.531", "H 1.208 -1.522 -1.253", "H 0.254 -2.055 -2.674", "H -0.415 -0.988 -1.620"], "the products' complex": ["C 0.915 -1.356 2.246", "Si -0.423 -0.974 1.032", "C -2.102 -1.621 1.432", "O -0.543 0.638 0.728", "O 2.286 1.385 -2.155", "F 0.032 -1.687 -0.386", "O -1.845 1.473 -1.563", "O 0.070 -0.086 -2.814", "O 1.678 2.044 0.409", "H 0.676 -0.913 3.227", "H 1.881 -0.946 1.909", "H 1.026 -2.445 2.377", "H -2.822 -1.363 0.639", "H -2.082 -2.717 1.543", "H -2.461 -1.186 2.379", "H 0.303 1.172 0.647", "H 2.334 2.151 -2.748", "H -1.486 1.210 -0.683", "H -2.745 1.115 -1.586", "H -0.669 0.476 -2.475", "H 1.491 0.873 -2.455", "H 0.130 -0.799 -2.155", "H 1.957 1.831 -0.520", "H 2.400 1.724 0.972"], "saddle 3": ["C -1.390 1.398 0.134", "Si -0.005 0.202 0.449", "C 1.051 0.374 1.972", "O 0.726 -0.457 -0.918", "O -0.985 -1.189 0.845", "F 1.431 1.872 -0.387", "O -0.789 -1.719 -2.756", "O 3.693 2.421 0.678", "O -2.409 -2.217 -0.896", "H -1.036 2.369 -0.236", "H -1.952 1.559 1.069", "H -2.091 0.971 -0.602", "H 0.642 -0.217 2.807", "H 1.109 1.427 2.288", "H 2.077 0.027 1.774", "H 1.320 0.242 -1.257", "H -0.330 -2.503 -3.095", "H -0.551 -1.895 1.349", "H -0.136 -1.254 -2.164", "H -1.817 -2.070 -1.747", "H 2.799 2.193 0.279", "H 3.711 1.946 1.521", "H -1.838 -1.771 -0.100", "H -3.232 -1.709 -1.008"]}, "run_times": ["search by a learned potential (OrbMol-v2) plus a model of solvation (24 atoms): 971 s on 32 vCPUs (Intel Xeon).", "convergence of saddles, with the descents to their ends, by B3LYP-D4 in C-PCM water, in PySCF, 8 runs (24 atoms): 304 to 1,145 s each on 8 vCPUs (AMD EPYC, Intel Xeon).", "relaxation of the lowest candidates by B3LYP-D4 in C-PCM water, in PySCF, 3 runs (24 atoms): 194 to 380 s each on 8 vCPUs (AMD EPYC, Intel Xeon).", "vibrations by B3LYP-D4 in C-PCM water, in PySCF, 6 runs (24 atoms): 371 to 501 s each on 16 vCPUs (AMD EPYC, Intel Xeon).", "def2-TZVPD single points in PySCF, in four functionals in SMD water, and in ωB97M-V also in C-PCM and a vacuum, 13 runs (2 to 24 atoms): 11 to 597 s each on 4 vCPUs (AMD EPYC, Intel Xeon).", "search by a learned potential (OrbMol-v2) plus a model of solvation, 3 runs (11 to 13 atoms): 17 to 238 s each on 16 vCPUs (AMD EPYC).", "relaxation of the lowest candidates by B3LYP-D4 in C-PCM water, in PySCF, 5 runs (2 to 13 atoms): 12 to 119 s each on 4 vCPUs (AMD EPYC).", "vibrations by B3LYP-D4 in C-PCM water, in PySCF, 5 runs (2 to 13 atoms): 7 to 189 s each on 4 vCPUs (AMD EPYC).", "search by a learned potential (OrbMol-v2) plus a model of solvation, 2 runs (2 to 3 atoms): 10 to 11 s each on 4 vCPUs (AMD EPYC)."]}